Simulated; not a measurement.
{"formula": "BiGaZrO5", "space_group": "C2/c", "property": "orbital make-up of the electronic states", "method": {"name": "r²SCAN, with Löwdin's projections of the states", "program": "our DFT code", "known_error": "In our tests on 61 crystals, our DFT code and VASP agreed within 0.05 eV on a centre and 1 point on a share nine times in ten, but another choice of orbitals often changes a share by 10 to 60% of itself, and typically moves a centre by 0.1 eV, or by 0.3 for an early metal's d and 0.7 for a metal's p."}, "notes": ["Our DFT code projects the states on free atoms' orbitals, made orthogonal by Löwdin's method, and our own script averages over energy, so counts and shares are approximate.", "A shell's centre is the mean energy of the middle 80% of its filled states, over all its element's atoms, and its marks are the means around their 10% and 90% points. Its count includes its share of the bonds, so a formally empty shell has one too.", "What a shell has below the lowest energy that is counted, as in the 2s bands of N, O and F, is left out, so its count can be short.", "Energies are from the valence-band top, and states are counted down to −12 eV, or −17 for Bi 6s and Ga 4s. A shell may have gaps between its marks, so its centre is a mean and needn't be a level. Weight in a distant band can pull a mark far out, and the centre too.", "The shares of the highest filled and the lowest empty state are means over any states that are degenerate with them. Those within 0.3 eV can differ, since a flatter band nearby can outweigh that state.", "The rest of the states lies in shells that aren't named, such as most elements' outer s, or in no orbital, as between the atoms. Most metals' empty p shells aren't projected on, so their neighbours' counts and shares take in part of that weight.", "These states are calculated without spin–orbit coupling, which would split Bi 6p.", "The remaining notes are on the crystal's structure and ground state.", "With spin–orbit coupling a gap in r²SCAN is usually too narrow, so it needn't be nearer the real one than the gap without."], "structure": {"cell": {"a": 6.82, "b": 9.336, "c": 7.478, "beta": 112.98}, "sites": [["Bi", "4e", 0, 0.3283, 0.25], ["Ga", "4e", 0, 0.6777, 0.25], ["Zr", "4a", 0, 0, 0], ["O", "4e", 0, 0.0904, 0.25], ["O", "8f", 0.1177, 0.2073, 0.6164], ["O", "8f", 0.1832, 0.4445, 0.9289]], "relaxed_in": "r²SCAN", "starting_structure": "a calculated one from the Alexandria database"}, "values": {"filled_shells": {"Bi 6s": {"electrons_per_atom": 1.8, "centre_eV": -8.42, "lower_mark_eV": -9.6, "upper_mark_eV": -1.0}, "Bi 6p": {"electrons_per_atom": 1.2, "centre_eV": -3.54, "lower_mark_eV": -4.7, "upper_mark_eV": -1.8}, "Ga 4s": {"electrons_per_atom": 0.5, "centre_eV": -5.51, "lower_mark_eV": -5.8, "upper_mark_eV": -4.1}, "Ga 4p": {"electrons_per_atom": 0.8, "centre_eV": -3.47, "lower_mark_eV": -5.1, "upper_mark_eV": -1.9}, "Zr 4d": {"electrons_per_atom": 1.7, "centre_eV": -3.26, "lower_mark_eV": -5.0, "upper_mark_eV": -1.3}, "O 2p": {"electrons_per_atom": 5.0, "centre_eV": -2.3, "lower_mark_eV": -4.7, "upper_mark_eV": -0.8}}, "shares_within_0.3_eV_of_the_valence_band_top_percent": {"O 2p": 81, "Bi 6s": 14, "Zr 4d": 2, "Bi 6p": 1, "the rest": 2}, "shares_within_0.3_eV_of_the_conduction_band_bottom_percent": {"Bi 6p": 78, "O 2p": 12, "Zr 4d": 2, "the rest": 7}, "shares_of_the_highest_filled_state_percent": {"O 2p": 82, "Bi 6s": 16, "the rest": 2}, "shares_of_the_lowest_empty_state_percent": {"Bi 6p": 79, "O 2p": 10, "Zr 4d": 3, "the rest": 7}}, "ground_state": {"method": "r²SCAN", "program": "our DFT code", "energy_above_hull_meV_per_atom": 95, "magnetic_order": "none"}, "notes_on_the_results": {"notes": ["The remaining notes are on the crystal's structure and ground state.", "Without spin–orbit coupling, a wide gap in r²SCAN of an oxide of Bi is typically within about 10% of the measured edge of absorption."]}, "run_times": {"this_property": ["Our DFT code, r²SCAN single point with density of states (16 atoms, 100 k-points, 968-point k-mesh for the density of states): 31 s on 16 vCPUs (AMD EPYC)."]}}